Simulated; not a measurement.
{"formula": "MnZr3S6", "space_group": "Cmc2_1", "property": "magnetic ground state among collinear orders", "method": {"name": "r²SCAN", "program": "dft", "known_error": "On metals of V to Ni other than oxides and halides in our tests, it told rightly whether a magnet has a net moment or is an antiferromagnet in 82 of 96, made strong magnets' net moments 14% too large on average, and gave moments to 13 of 22 that have no magnetic order. Its competing phases and elements may have used any of our builds. Put on one zero, their energies agreed within 0.13 meV per atom in nine of ten, but about one magnetic run in fifty ended in another state."}, "notes": ["The moments are spins alone, and a site's is that within a sphere whose radius is about 0.4 of its atom's shortest bond.", "A label such as Zr1 counts that element's sites, in the structure's order.", "Moments that are too large can reverse the polarisation's sign, as they do in iron.", "In our tests r²SCAN made most magnetic metals' net moments too large, a few by over half. A weak moment can be several times too large, and even a large one may not be real.", "Without a U, r²SCAN can turn an insulating sulfide or selenide with moments into a metal, as r²SCAN did GaV₄S₈ in our tests, though most such metals had no gap in HSE06 either."], "caution": "Some of these results are doubtful; see the notes after them.", "values": {"magnetic_order": "ferromagnetic", "kind_of_order_is_decided_in_this_method": true, "net_moment_μB_per_formula_unit": 3.32, "magnetisation_T": 0.2, "site_moments_μB": {"Mn": 3.88, "Zr1": -0.15, "Zr2": -0.23}, "spin_polarisation_at_fermi_level_percent": -34, "list_of_orders": [{"order": "parallel spins", "energy_meV_per_magnetic_atom": 0}, {"order": "spins opposed in none of the Mn–Mn pairs at 5.93 Å and half at 6.06 Å", "energy_meV_per_magnetic_atom": 17.4}, {"order": "spins opposed in none of the Mn–Mn pairs at 5.93 Å and all at 6.06 Å", "energy_meV_per_magnetic_atom": 19.7}, {"order": "spins opposed in half of the Mn–Mn pairs at 5.93 Å and half at 6.06 Å", "energy_meV_per_magnetic_atom": 41}, {"order": "spins opposed in all of the Mn–Mn pairs at 5.93 Å and half at 6.06 Å", "energy_meV_per_magnetic_atom": 48}]}, "structure": {"cell": {"a": 10.132, "b": 12.415, "c": 6.24}, "sites": [["Mn", "4a", 0, 0.2033, 0], ["Zr", "4a", 0, 0.4048, 0.3703], ["Zr", "8b", 0.1735, 0.0973, 0.4793], ["S", "4a", 0, 0.0336, 0.1679], ["S", "4a", 0, 0.2282, 0.6304], ["S", "8b", 0.1638, 0.4626, 0.673], ["S", "8b", 0.1743, 0.2756, 0.2073]], "relaxed_in": "r²SCAN", "starting_structure": "a calculated one from the Alexandria database"}, "ground_state": {"method": "r²SCAN", "program": "dft", "energy_above_hull_meV_per_atom": 97}, "notes_on_the_results": {"notes": ["By their coarse meshes of k-points, the list's energies can be several meV off.", "The polarisation is averaged over about 0.1 eV, and is negative since it favours the minority spin.", "The pairs that S bridges at over 140° are Zr–S–Zr at 5.15 Å (144°) and 5.29 Å (156°), all parallel.", "This is the lowest state found from seven collinear starts. The list's distances and energies, per Mn, are from rougher runs with fewer k-points, on the structure relaxed from parallel spins. With the two compared states relaxed and with the full k-points, the best other state lies 14.0 meV per Mn higher. The list leaves out further states, from +51 up."]}}